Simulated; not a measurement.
{"formula": "Ba2Zr7O16", "space_group": "R-3", "property": "quasiparticle band gap", "method": {"name": "G₀W₀ from r²SCAN, without phonons or spin–orbit coupling, but for the values that name the coupling", "program": "dft", "known_error": "In our tests on 47 oxides of early transition metals, G₀W₀ from r²SCAN was nearly always too wide: by 0.3 eV on average against ten band gaps, and by 1.2 against 37 edges of absorption. With Ti, V or Cr that is probably partly because our basis is incomplete."}, "notes": ["For the gap with spin–orbit coupling, each band edge is moved as the coupling moves it in r²SCAN.", "Excitons absorb light below this gap: by some tens of meV in a covalent semiconductor, by up to several tenths of an eV in an oxide, and by 1 to 4 eV where molecular ions or separate groups, such as NO₂⁻ or VO₄³⁻, hold them.", "The DFT code gives the quasiparticle levels, and our own scripts extrapolate them in plane waves and k-points and interpolate them onto a denser mesh of k-points.", "Coordinates of k are in the reciprocal axes of the conventional cell."], "structure": {"cell": {"a": 6.479, "c": 27.197}, "sites": [["Ba", "6c", 0, 0, 0.3337], ["Zr", "3a", 0, 0, 0], ["Zr", "18f", 0.0021, 0.3689, 0.8837], ["O", "6c", 0, 0, 0.2342], ["O", "6c", 0, 0, 0.4315], ["O", "18f", 0.0054, 0.2693, 0.9551], ["O", "18f", 0.0132, 0.2889, 0.1374]], "relaxed_in": "r²SCAN", "starting_structure": "a calculated one from the Materials Project"}, "values": {"band_gap_eV": 5.77, "gap_type": "indirect", "valence_top_at": "zone-boundary point k = (0, 0, 1.5)", "conduction_bottom_at": "near k = (0.67, −0.34, 0.18)", "least_direct_gap_eV": 6.04, "least_direct_gap_at": "near k = (0.54, −0.32, 1.29)", "numerical_error_eV": 0.09, "quasiparticle_weight_at_valence_top": 0.76, "quasiparticle_weight_at_conduction_bottom": 0.82, "gap_between_the_same_states_in_r²SCAN_eV": 4.35, "gap_between_the_same_states_with_bare_exchange_eV": 14.4, "band_gap_with_spin_orbit_eV": 5.77, "least_direct_gap_with_spin_orbit_eV": 6.04}, "ground_state": {"method": "r²SCAN", "program": "dft", "energy_above_hull_meV_per_atom": 34, "band_gap_eV": 4.35, "magnetic_order": "none"}, "notes_on_the_results": {"notes": ["On 25 k-points, with the screening and the empty bands cut off at 100 eV, G₀W₀'s gap is an unconverged 5.39 eV. Extrapolating the mesh, from 8 and 25 points, changes that by 0.00 eV. Extrapolating the basis, by runs with harder PAW files and cutoffs of up to 260 eV on a coarser mesh, and by a remainder that is fitted to higher cutoffs in small cells, changes it by +0.38 eV. An edge lies between the mesh's points, where the correction is interpolated. The numerical error is about ±0.09 eV, mostly from the basis.", "Spin–orbit coupling changes r²SCAN's gap by under 0.02 eV."]}, "run_times": {"this_property": ["G₀W₀@r²SCAN quasiparticle energies with their ground state, 3 runs (25 atoms): from 23 s (4 k-points, 848 bands, 100 eV screening cutoff) to 50 s (2×2×2 k-mesh, 848 bands, 100 eV screening cutoff) on 4 vCPUs (AMD EPYC), summing to 1.9 min.", "G₀W₀@r²SCAN quasiparticle energies with their ground state, 2 runs (25 atoms): 44 s (25 k-points, 848 bands, 100 eV screening cutoff) and 44 s (4 k-points, 1,686 bands, 165 eV screening cutoff) on 16 vCPUs (AMD EPYC).", "G₀W₀@r²SCAN quasiparticle energies with their ground state (25 atoms, 4 k-points, 3,238 bands, 260 eV screening cutoff): 77 s on 60 vCPUs (Intel Xeon).", "r²SCAN single point with band energies, 2 runs (25 atoms, 32 k-points): 7 s (bands at 3 k-points) and 8 s (bands at 4 k-points) on 4 vCPUs (AMD EPYC).", "r²SCAN+SOC single point with band energies (25 atoms, 32 k-points, with a search for the band edges over many further k-points): 24 s on 16 vCPUs (AMD EPYC).", "Together these used 1.9 vCPU-hours."]}}